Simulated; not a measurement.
{"formula": "SrTeO3", "space_group": "P2_1/c", "property": "Seebeck coefficient against doping and temperature", "of": {"carriers": "holes"}, "method": {"name": "Boltzmann equation at a constant relaxation time, on r²SCAN's bands with spin–orbit coupling", "program": "The DFT code and BoltzTraP2 26.3.1"}, "notes": ["BoltzTraP2 interpolated the bands from 205 k-points that symmetry leaves distinct, and misses further points near the edges by about 1 meV.", "Each mass is that of one parabolic band with as many holes and the same conductivity or Seebeck coefficient.", "The values without an axis are for grains of all orientations side by side. In so low a symmetry the axes are the conductivity's principal ones, which are found anew at each doping and temperature.", "While one sign of carrier conducts, the coefficient depends on how the relaxation time changes with energy, and not on its length. The second set of values has scattering in proportion to the density of states, which in doped crystals missed measurements by more, nearly always falling short, and sometimes had the wrong sign.", "Doping only moves the Fermi level in the static crystal's bands, which is crude at 10²¹ per cm³. Phonon drag and polarons are left out, and whether the crystal can be so doped or so heated isn't calculated.", "The remaining notes are on the crystal's structure and ground state.", "The gap in r²SCAN is typically 20 to 30% too narrow, by our tests."], "caution": "Some of these results are doubtful; see the notes after them.", "structure": {"cell": {"a": 6.796, "b": 7.238, "c": 8.716, "beta": 126.73}, "sites": [["Sr", "4e", 0.139, 0.1286, 0.3695], ["Te", "4e", 0.372, 0.6689, 0.6048], ["O", "4e", 0.0881, 0.6839, 0.9799], ["O", "4e", 0.2221, 0.0297, 0.9368], ["O", "4e", 0.394, 0.5899, 0.8189]], "relaxed_in": "r²SCAN", "starting_structure": "a calculated one from the Materials Project"}, "values": {"net_doping_per_cm3": [1e+18, 1e+19, 1e+20, 1e+21], "seebeck_coefficient_microvolt_per_K": {"300 K": [761, 562, 365, 171], "600 K": [805, 607, 408, 207], "900 K": [820, 622, 423, 221]}, "seebeck_coefficient_with_scattering_by_density_of_states_microvolt_per_K": {"300 K": [727, 529, 334, 158], "600 K": [804, 606, 408, 212], "900 K": [828, 630, 431, 231]}, "seebeck_coefficient_by_axis_microvolt_per_K": {"best conducting": {"300 K": [776, 577, 379, 184], "600 K": [812, 613, 414, 212], "900 K": [819, 621, 422, 218]}, "second": {"300 K": [739, 541, 343, 148], "600 K": [792, 593, 395, 196], "900 K": [823, 625, 426, 228]}, "third": {"300 K": [734, 536, 338, 146], "600 K": [793, 594, 396, 198], "900 K": [818, 619, 421, 221]}}, "conductivity_over_relaxation_time_1e18_per_ohm_m_s": {"300 K": [0.0055, 0.055, 0.55, 5.2], "600 K": [0.0046, 0.046, 0.45, 4.3], "900 K": [0.0038, 0.038, 0.38, 3.6]}, "conductivity_over_relaxation_time_by_axis_1e18_per_ohm_m_s": {"best conducting": {"300 K": [0.01, 0.1, 1.0, 10], "600 K": [0.0091, 0.091, 0.91, 8.9], "900 K": [0.0077, 0.077, 0.77, 7.4]}, "second": {"300 K": [0.0041, 0.041, 0.41, 3.6], "600 K": [0.0029, 0.029, 0.29, 2.7], "900 K": [0.0024, 0.024, 0.24, 2.2]}, "third": {"300 K": [0.0023, 0.023, 0.22, 1.9], "600 K": [0.0016, 0.016, 0.16, 1.5], "900 K": [0.0013, 0.013, 0.13, 1.2]}}, "fermi_level_below_the_valence_band_top_eV": {"300 K": [-0.17, -0.11, -0.05, 0.02], "600 K": [-0.39, -0.27, -0.15, -0.02], "900 K": [-0.62, -0.44, -0.26, -0.07]}, "conductivity_mass_in_electron_masses": {"300 K": [5.1, 5.1, 5.2, 5.4], "600 K": [6.2, 6.2, 6.2, 6.5], "900 K": [7.4, 7.4, 7.4, 7.8]}, "seebeck_mass_in_electron_masses": {"300 K": [7.9, 7.9, 7.9, 7.4], "600 K": [5.6, 5.6, 5.5, 5.1], "900 K": [4.2, 4.2, 4.1, 3.8]}, "highest_power_factor_over_relaxation_time_1e10_W_per_m_K2_s": {"300 K": 15, "600 K": 19, "900 K": 18}, "doping_at_that_power_factor_per_cm3": {"300 K": 1e+21, "600 K": 1e+21, "900 K": 1e+21}, "seebeck_coefficient_at_that_power_factor_microvolt_per_K": {"300 K": 171, "600 K": 207, "900 K": 221}, "gap_of_these_bands_eV": 4.11}, "ground_state": {"method": "r²SCAN", "program": "dft", "energy_above_hull_meV_per_atom": 0, "magnetic_order": "none"}, "notes_on_the_results": {"notes": ["The holes are so heavy that they may hop rather than move in bands, which the calculation assumes.", "The bands have a gap of 4.11 eV, against a gap of 4.13 eV without spin–orbit coupling.", "Within 0.3 eV of their top, the valence bands have maxima at the zone-boundary point k = (0.5, 0.5, −0.5) (one valley, shared by 2 bands), at Γ (one valley, 0.24 eV lower) and at Γ (one valley, 0.27 eV lower). Here k is in the reciprocal axes of the conventional cell. Valleys with a barrier of under 15 meV between them count as one.", "The highest power factor is sought among the dopings of 10¹⁷ to 10²¹ per cm³ that give the coefficient the carriers' own sign, and leave the Fermi level within 0.5 eV of the gap. At 300, 600 and 900 K it is still rising at one of those limits."], "on_the_method": {"known_error": "In our only tests with gaps over 1 eV in r²SCAN, on three oxides and TiCoSb, whose gaps reach 2.2 eV, it fell short of all 14 measured coefficients, typically by a third."}}, "run_times": {"this_property": ["r²SCAN+SOC single point with band energies, 3 runs (20 atoms, 36 k-points): from 23 s (bands at 12 k-points) to 5.8 min (bands at 193 k-points) on 16 vCPUs (AMD EPYC), summing to 6.8 min.", "BoltzTraP2, band interpolation and Boltzmann transport (20 atoms, 18 bands, 205 irreducible k-points): 8 s on 4 vCPUs (AMD EPYC).", "BoltzTraP2, band interpolation and search for valleys (20 atoms, 18 bands, 205 irreducible k-points): 4 s on 4 vCPUs (AMD EPYC).", "Together these used 1.8 vCPU-hours."]}}